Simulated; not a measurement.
{"material": "amorphous SiO₂/largely crystalline HfO₂ with an oxide layer of 75% Ta and 25% Gd", "family": "dipole layers between amorphous silica and largely crystalline hafnia", "design": {"dopant": "Gd", "codopant": "Ta", "share": 75}, "added_cations_1e14_per_cm2": {"Gd": 1.81, "Ta": 5.44}, "method": "Learned potentials made this structure. NEP89 quenched the two films, and PET-MAD relaxed them, and then, with every mass set to 25 u, melted the middle of the stack at 5000 K, held it at 3200 K for 4.5 ps, cooled it to 1400 K in 9 ps and then to 100 K, and relaxed it. r²SCAN in VASP at 420 eV (PAW, Γ point, dipole correction) then relaxed it for up to 12 steps, towards 0.12 eV/Å. Atoms tagged 0 stayed where the potentials put them, and those tagged 2 moved as one body. A threshold shift is the vacuum step of a blank, which is the same stack with a layer of HfO₂, less this stack's. The learned potential is poor for open 4f shells, so it melted Y in place of Gd, and only the DFT relaxation tells the two apart. There Gd is trivalent, with its 4f electrons held in the core, so their levels are left out of the gap. Our DFT code has no PAW file of Eu, Gd or Yb with 4f in the core, so VASP calculated these cells. The undoped ones are our DFT code's.", "check_against_measurements": "This method missed its check: for six elements, differences between mean shifts were 0.32 V off, where 0.25 was allowed and predicting no change gives 0.44. That supports a large change's direction, and not its size. The other quantities are unchecked. Measured with Gd alone, in other stacks: about −0.35 V from a cap of unknown dose, though +0.11 V without the gate's silicon overlayer (Caraveo-Frescas et al., Applied Physics Letters, 2012).", "limits": "There is no silicon channel, gate metal or fixed charge, and the layer was put at the interface by hand. The potentials have no explicit long-range electrostatics. PET-MAD's energies favour large dipoles more than r²SCAN's do, so it probably exaggerates differences between layers. The slab's free faces can set its gap. The melt's height is fixed by an assumed volume for each oxide, which the added thickness mostly repeats.", "note": "This is one small glass. Its step scatters from glass to glass by 0.6 to 1.2 V, depending on the layer, so only the mean of many is a prediction. A state's shares are of its weight inside VASP's PAW spheres, and another division would give other shares.", "zero_of_the_shifts": "The blank only adds HfO₂ to HfO₂, which should shift nothing, yet its vacuum step lies 0.26 ± 0.05 V from that of the stack with no layer, for an unknown cause. So the zero of these shifts is unsure by about that much, and those from the blank were mostly more negative than the measured ones. This layer's mean shift is negative from the blank and positive from the stack with no layer, so the calculation doesn't show which way it moves a threshold.", "threshold_shift_of_all_cells_V": {"mean": -0.2, "standard_error": 0.069, "cells": 125, "mean_from_the_stack_with_no_layer": 0.067}, "r2SCAN": {"vacuum_step_hafnia_less_silica_eV": -1.36, "slab_gap_eV": 3.661, "highest_filled_state_shares": {"Si": 0.0, "O": 0.93, "Hf": 0.06, "Gd": 0.0, "Ta": 0.0}, "lowest_empty_state_shares": {"Si": 0.0, "O": 0.16, "Hf": 0.06, "Gd": 0.01, "Ta": 0.76}, "threshold_shift_V": -0.423, "largest_force_left_eV_per_angstrom": 0.516, "dopants": {"Gd": {"effective_coordination_number": 5.36, "oxygen_bond_angstrom": 2.318, "share_of_its_oxygens_on_Si": 0.38, "share_of_its_oxygens_on_Hf": 0.46}, "Ta": {"effective_coordination_number": 5.2, "oxygen_bond_angstrom": 1.971, "share_of_its_oxygens_on_Si": 0.24, "share_of_its_oxygens_on_Hf": 0.6}}, "Si_O_Si_bridges": 42, "oxygens_on_one_Si": 13, "O_O_bonds": 0}, "structure_from_the_learned_potentials": {"cell_angstrom": [10.5, 10.5, 30.0], "elements": "Si Si Si O O Si O Si O O O O O Si O Si O Si O O O Si O O Si O O O O O Si Si Si O Si Si O Si O O O O Si O Si O O O O O Si Si O O O Si Si O O O Si O O Si O O O O O O O O O O Hf O Hf Hf Hf O O Hf O O O O O O Hf Hf O Hf Hf O O Hf Hf O O Hf Hf Hf O O O Hf O Hf O Hf Hf O O O O O Hf O O Hf O O O O O O O O O O Hf O O O O O Hf O O Hf O O O Hf O O Gd O O O Ta O O Ta O O Ta O O O O Gd Ta O O O O Ta Ta O", "tags": "01111111100001010101110111110010001100111110011111000000000100001001011121112222112112211221212212122121211122121112112211112121121122212122222111111111111111111111111111", "positions_angstrom": [[6.223, 4.49, 6.812], [5.665, 3.951, 9.845], [9.728, 4.079, 11.941], [4.612, 2.73, 12.785], [8.397, 3.535, 12.714], [2.685, 4.734, 10.408], [1.287, 4.736, 9.535], [0.248, 7.049, 12.595], [10.096, 5.637, 12.116], [4.187, 0.811, 6.162], [7.568, 8.087, 6.263], [6.368, 3.982, 8.34], [7.666, 4.291, 6.064], [3.092, 7.498, 11.86], [9.73, 7.758, 7.744], [1.905, 3.227, 13.144], [4.166, 2.169, 8.356], [3.159, 2.105, 17.116], [9.373, 4.705, 7.999], [0.258, 3.277, 12.907], [1.215, 9.653, 14.192], [0.865, 0.428, 13.211], [4.89, 8.663, 6.617], [9.963, 7.535, 13.93], [5.721, 9.192, 12.33], [6.52, 8.788, 13.705], [8.805, 1.652, 16.259], [6.525, 9.182, 10.9], [3.679, 10.112, 8.455], [10.27, 10.38, 7.472], [6.911, 9.39, 9.317], [9.988, 9.17, 8.486], [6.169, 7.696, 7.072], [6.127, 0.39, 8.637], [6.251, 8.808, 15.304], [4.965, 1.616, 11.717], [9.416, 6.224, 5.715], [9.2, 7.764, 6.21], [9.637, 3.586, 10.403], [2.404, 3.839, 11.739], [2.614, 8.812, 11.072], [0.071, 8.033, 11.322], [1.097, 9.171, 10.748], [8.571, 9.499, 9.163], [10.389, 3.931, 9.011], [4.542, 8.025, 12.385], [9.88, 0.933, 13.724], [6.245, 4.957, 10.951], [4.037, 4.236, 9.691], [2.446, 7.425, 16.101], [9.216, 4.729, 6.368], [3.746, 9.859, 6.835], [6.428, 7.874, 8.696], [5.076, 3.48, 6.207], [2.205, 9.547, 6.294], [0.645, 10.102, 6.139], [0.906, 2.618, 6.469], [0.977, 9.071, 9.106], [0.717, 1.18, 5.667], [5.94, 2.442, 10.603], [3.995, 2.358, 6.736], [5.842, 6.102, 6.774], [2.51, 2.918, 6.343], [4.596, 0.791, 9.118], [4.003, 0.882, 10.62], [0.59, 2.769, 8.089], [10.373, 3.712, 5.792], [0.745, 0.008, 11.626], [10.183, 8.895, 5.444], [5.177, 5.043, 14.668], [6.886, 10.111, 16.043], [1.884, 7.078, 12.95], [9.813, 4.638, 22.734], [4.575, 8.489, 20.811], [9.64, 2.072, 20.336], [0.801, 3.171, 20.702], [1.064, 0.503, 23.027], [6.313, 8.411, 24.124], [2.809, 3.165, 24.126], [6.313, 9.885, 22.735], [5.596, 8.263, 18.372], [10.484, 2.615, 17.06], [6.312, 1.913, 22.542], [7.836, 8.357, 19.992], [1.139, 8.621, 20.47], [4.561, 1.868, 24.499], [1.063, 1.873, 24.499], [8.31, 5.622, 17.121], [6.362, 1.695, 20.32], [9.812, 3.167, 24.127], [2.814, 9.888, 22.741], [8.154, 4.951, 19.191], [6.31, 3.164, 24.126], [6.875, 0.938, 18.428], [1.063, 7.121, 24.5], [9.816, 8.416, 24.128], [2.895, 7.534, 20.496], [2.813, 1.915, 22.541], [1.069, 9.626, 16.973], [4.562, 0.501, 23.026], [4.56, 5.75, 23.02], [9.738, 7.613, 20.44], [6.316, 7.162, 22.537], [4.508, 5.909, 20.807], [8.058, 1.868, 24.498], [6.507, 1.665, 16.499], [9.429, 8.272, 16.31], [2.368, 5.22, 16.09], [8.063, 7.118, 24.493], [1.062, 5.755, 23.024], [6.119, 7.339, 20.416], [1.059, 4.315, 24.553], [5.092, 3.067, 19.604], [4.582, 6.078, 16.941], [7.849, 3.208, 20.273], [4.561, 4.31, 24.548], [2.91, 2.132, 20.443], [1.293, 0.654, 20.7], [9.819, 1.918, 22.543], [2.813, 8.414, 24.126], [0.417, 6.226, 15.78], [2.825, 4.047, 19.785], [9.871, 6.157, 19.113], [8.158, 0.713, 20.901], [8.061, 4.311, 24.549], [10.391, 1.133, 18.606], [9.815, 9.888, 22.74], [4.696, 8.736, 15.829], [9.715, 3.574, 18.752], [6.312, 4.635, 22.734], [0.952, 4.742, 19.463], [6.434, 3.744, 16.951], [4.564, 7.116, 24.493], [2.811, 7.165, 22.54], [9.823, 7.167, 22.54], [4.536, 0.915, 20.917], [8.061, 5.75, 23.022], [1.155, 6.114, 20.931], [2.809, 4.638, 22.738], [8.062, 0.5, 23.026], [4.565, 9.558, 24.551], [8.061, 9.56, 24.552], [1.065, 9.564, 24.556], [4.459, 4.821, 18.882], [4.524, 1.453, 16.54], [8.086, 6.017, 20.918], [7.869, 9.421, 18.038], [9.919, 9.157, 18.956], [2.987, 6.478, 18.701], [1.13, 4.412, 17.426], [0.815, 8.422, 15.616], [3.103, 6.238, 10.876], [9.885, 3.702, 15.378], [9.043, 6.475, 15.622], [2.725, 1.385, 18.564], [5.447, 0.279, 12.555], [6.275, 5.407, 16.058], [7.043, 2.369, 14.569], [2.266, 4.179, 14.422], [1.732, 1.975, 16.34], [7.723, 5.461, 14.604], [6.232, 4.162, 12.939], [3.999, 7.981, 17.454], [6.961, 7.462, 15.961], [1.999, 1.601, 13.353], [3.536, 3.743, 17.188], [6.316, 5.751, 18.968], [8.938, 2.446, 14.392], [1.115, 10.037, 19.023], [2.874, 9.033, 18.654]]}, "structure_after_r2SCAN": {"cell_angstrom": [10.5, 10.5, 30.0], "elements": "Si Si Si O O Si O Si O O O O O Si O Si O Si O O O Si O O Si O O O O O Si Si Si O Si Si O Si O O O O Si O Si O O O O O Si Si O O O Si Si O O O Si O O Si O O O O O O O O O O Hf O Hf Hf Hf O O Hf O O O O O O Hf Hf O Hf Hf O O Hf Hf O O Hf Hf Hf O O O Hf O Hf O Hf Hf O O O O O Hf O O Hf O O O O O O O O O O Hf O O O O O Hf O O Hf O O O Hf O O Gd O O O Ta O O Ta O O Ta O O O O Gd Ta O O O O Ta Ta O", "tags": "01111111100001010101110111110010001100111110011111000000000100001001011121112222112112211221212212122121211122121112112211112121121122212122222111111111111111111111111111", "positions_angstrom": [[6.223, 4.49, 6.812], [5.62, 4.064, 9.805], [10.04, 4.016, 11.928], [4.297, 2.817, 12.779], [8.655, 3.553, 12.658], [2.673, 4.84, 10.258], [1.273, 4.843, 9.401], [0.395, 7.017, 12.495], [10.376, 5.582, 11.986], [4.187, 0.811, 6.162], [7.568, 8.087, 6.263], [6.368, 3.982, 8.34], [7.666, 4.291, 6.064], [3.186, 7.556, 11.814], [9.73, 7.758, 7.744], [2.372, 3.166, 12.996], [4.166, 2.169, 8.356], [3.459, 2.188, 16.878], [9.373, 4.705, 7.999], [0.556, 3.208, 12.89], [1.419, 9.61, 14.0], [1.035, 0.424, 13.094], [4.89, 8.663, 6.617], [10.017, 7.486, 13.758], [5.754, 9.297, 12.294], [6.722, 8.932, 13.541], [9.061, 1.718, 16.163], [6.503, 9.304, 10.855], [3.679, 10.112, 8.455], [10.27, 10.38, 7.472], [6.918, 9.408, 9.289], [9.988, 9.17, 8.486], [6.169, 7.696, 7.072], [6.127, 0.39, 8.637], [6.559, 8.884, 15.15], [4.802, 1.674, 11.746], [9.416, 6.224, 5.715], [9.2, 7.764, 6.21], [9.778, 3.494, 10.414], [2.407, 3.864, 11.512], [2.7, 8.876, 11.036], [0.19, 8.041, 11.276], [1.174, 9.204, 10.706], [8.571, 9.499, 9.163], [10.389, 3.931, 9.011], [4.619, 8.094, 12.374], [10.082, 0.894, 13.69], [6.243, 5.077, 10.876], [4.039, 4.377, 9.517], [2.784, 7.456, 15.942], [9.216, 4.729, 6.368], [3.746, 9.859, 6.835], [6.428, 7.874, 8.696], [5.076, 3.48, 6.207], [2.205, 9.547, 6.294], [0.645, 10.102, 6.139], [0.906, 2.618, 6.469], [0.977, 9.071, 9.106], [0.717, 1.18, 5.667], [5.824, 2.609, 10.773], [3.995, 2.358, 6.736], [5.842, 6.102, 6.774], [2.51, 2.918, 6.343], [4.596, 0.791, 9.118], [3.956, 0.928, 10.596], [0.59, 2.769, 8.089], [10.373, 3.712, 5.792], [0.805, 0.061, 11.515], [10.183, 8.895, 5.444], [5.438, 5.001, 14.508], [7.205, 10.181, 15.88], [2.01, 7.105, 12.92], [10.205, 4.697, 22.46], [4.968, 8.55, 20.573], [9.984, 2.152, 20.105], [1.167, 3.224, 20.444], [1.456, 0.562, 22.753], [6.705, 8.47, 23.85], [3.201, 3.224, 23.852], [6.705, 9.944, 22.46], [5.978, 8.313, 18.157], [10.793, 2.687, 16.879], [6.704, 1.972, 22.267], [8.228, 8.417, 19.781], [1.532, 8.686, 20.298], [4.953, 1.927, 24.225], [1.455, 1.932, 24.225], [8.579, 5.634, 16.928], [6.706, 1.79, 20.093], [10.204, 3.226, 23.852], [3.206, 9.947, 22.466], [8.503, 5.015, 18.951], [6.702, 3.222, 23.852], [7.16, 1.052, 18.228], [1.455, 7.18, 24.226], [10.208, 8.475, 23.854], [3.285, 7.616, 20.267], [3.205, 1.974, 22.266], [1.46, 9.689, 16.791], [4.954, 0.56, 22.752], [4.952, 5.809, 22.745], [10.14, 7.645, 20.19], [6.708, 7.22, 22.263], [4.884, 5.986, 20.566], [8.45, 1.927, 24.223], [6.777, 1.719, 16.318], [9.755, 8.334, 16.181], [2.677, 5.277, 15.882], [8.456, 7.177, 24.219], [1.454, 5.814, 22.749], [6.505, 7.414, 20.157], [1.451, 4.374, 24.278], [5.364, 3.134, 19.446], [4.936, 6.15, 16.742], [8.182, 3.279, 20.033], [4.953, 4.368, 24.273], [3.321, 2.247, 20.196], [1.687, 0.731, 20.488], [10.211, 1.976, 22.268], [3.205, 8.473, 23.852], [0.717, 6.308, 15.603], [3.165, 4.158, 19.546], [10.233, 6.212, 18.845], [8.52, 0.784, 20.627], [8.453, 4.37, 24.274], [10.707, 1.178, 18.407], [10.207, 9.947, 22.465], [4.997, 8.821, 15.633], [10.051, 3.634, 18.548], [6.704, 4.694, 22.46], [1.29, 4.8, 19.233], [6.707, 3.771, 16.821], [4.956, 7.175, 24.218], [3.203, 7.224, 22.265], [10.215, 7.226, 22.266], [4.914, 0.972, 20.669], [8.453, 5.809, 22.747], [1.512, 6.19, 20.669], [3.201, 4.696, 22.463], [8.454, 0.559, 22.752], [4.957, 9.617, 24.277], [8.453, 9.619, 24.278], [1.457, 9.622, 24.282], [4.806, 4.892, 18.664], [4.808, 1.516, 16.285], [8.483, 6.076, 20.666], [8.311, 9.606, 17.88], [10.336, 9.182, 18.759], [3.379, 6.565, 18.492], [1.463, 4.457, 17.219], [1.133, 8.449, 15.492], [3.12, 6.32, 10.794], [10.12, 3.77, 15.277], [9.314, 6.548, 15.434], [3.062, 1.482, 18.344], [5.387, 0.38, 12.563], [6.59, 5.42, 15.867], [7.271, 2.37, 14.407], [2.547, 4.222, 14.262], [2.02, 2.042, 16.131], [7.985, 5.482, 14.424], [6.444, 4.1, 12.785], [4.357, 8.044, 17.266], [7.28, 7.508, 15.711], [2.222, 1.515, 13.21], [3.852, 3.819, 16.961], [6.664, 5.797, 18.764], [9.21, 2.472, 14.279], [1.508, 10.11, 18.849], [3.254, 9.12, 18.484]]}, "run_times": ["melt and quench of 2 cells with the learned potential PET-MAD, 64 runs (170 atoms): 2,797 to 6,468 s each on 4 vCPUs (AMD EPYC, Intel Xeon).", "r²SCAN relaxation in VASP, 127 runs (170 atoms): 1,144 to 11,300 s each on 16 vCPUs (AMD EPYC, Intel Xeon).", "HSE06 single point in VASP, 4 runs (170 atoms): 1,618 to 2,633 s each on 16 vCPUs (AMD EPYC)."]}